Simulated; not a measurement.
{"formula": "PbPuCl6", "space_group": "R-3", "property": "refractive index and optical absorption", "method": {"name": "r²SCAN+rVV10 by independent particles, moved to HSE06's gap, without excitons, local fields, phonons or spin–orbit coupling", "program": "dft", "known_error": "We have no test on magnets, and in our tests on 54 other crystals with direct gaps over 1.2 eV, it missed the refractive index measured below the gap by 3% on average."}, "notes": ["Spin–orbit coupling, which is left out, splits a partly filled f shell, and may change the gap and this spectrum markedly.", "The onsets share the error of HSE06's gap. We have no test on such magnets, and in our tests on four magnetic dioxides of actinides HSE06 missed the measured gap by 0.3 eV on average.", "Coordinates of k are in the reciprocal axes of the conventional cell.", "The remaining notes are on the crystal's structure and ground state.", "A partly filled 5f shell has several states in r²SCAN, and a calculation can end in one that is up to 0.1 eV per atom above the lowest, with another gap and another ranking of the magnetic orders.", "r²SCAN puts the filled 5f levels of plutonium too high and the empty ones too low, so the real gap may be much wider than r²SCAN's, as it was by 1.5 to 2 eV in our tests of three dioxides.", "r²SCAN+rVV10 can choose the wrong magnetic order, or give one to a crystal that really has none."], "caution": "Some of these results are doubtful; see the notes after them.", "values": {"refractive_index_at_long_wavelengths": 1.97, "electronic_permittivity": 3.9, "refractive_index_at_589_nm": 2.08, "refractive_index_at_589_nm_by_polarisation": {"across c": 2.06, "along c": 2.13}, "birefringence_at_long_wavelengths": 0.047, "birefringence_at_589_nm": 0.062, "abbe_number": null, "onset_of_direct_absorption_at_1_per_μm_eV": 2.32, "onset_above_band_gap_eV": 0.24, "onset_of_direct_absorption_at_10_per_μm_eV": 3.58, "direct_absorption_at_589_nm_per_μm": 0, "efficiency_of_an_ideal_solar_cell_0.5_μm_thick_by_direct_absorption_percent": 14.0}, "structure": {"cell": {"a": 6.546, "c": 19.057}, "sites": [["Pb", "3a", 0, 0, 0], ["Pu", "3b", 0, 0, 0.5], ["Cl", "18f", 0.0298, 0.3342, 0.4192]], "relaxed_in": "r²SCAN+rVV10", "starting_structure": "a calculated one from the Open Quantum Materials Database"}, "ground_state": {"method": "r²SCAN+rVV10", "program": "dft", "energy_above_hull_meV_per_atom": 39, "magnetic_order": "ferromagnetic", "kind_of_order_is_decided_in_this_method": false}, "notes_on_the_results": {"notes": ["Every transition is moved up by 1.23 eV, which makes the least direct gap 2.17 eV, as in HSE06. The band gap in HSE06 is 2.07 eV, and without phonons nothing is absorbed between the two.", "The transition across r²SCAN+rVV10's least direct gap, at the zone-boundary point k = (0, 0, 1.5), is forbidden or nearly so: its Kane energy 2|p|²/m is under 0.01 eV. No transition at that point up to 3.0 eV higher has a mean Kane energy of 1 eV.", "Some polarisation reaches 1 per μm at 2.27 eV, and at 2.38 eV all of them do, a spread of 0.11 eV. By axis, it is first reached at 2.27 eV across c and 2.38 eV along c.", "Up to 9 eV, the mean ε₂, smoothed by 0.1 eV, has 6 peaks, of which the lowest in energy and the most prominent are 0.73 at 2.8 eV, 2.0 at 4.8 eV, 4.1 at 6.4 eV and 4.7 at 7.7 eV.", "The mean index rises by 0.1033 from 656 to 486 nm, for an Abbe number of 10.5, which doesn't count, since the crystal absorbs at or near those wavelengths.", "Sunlight (AM1.5G) offers 13.0 mA/cm² above the band gap of 2.07 eV, of which a film 500 nm thick on a mirror, with no reflection at its front, absorbs 8.6 by direct transitions. With only the radiative loss of a perfect absorber with that gap, a film's efficiency would be 14.0%. That is as uncertain as the absorption near the edge.", "The shift exceeds the gap that it corrects, so the strength of the absorption near the edge is uncertain. Where that absorption is strong, the index is uncertain too, even at long wavelengths. In a magnet one shift for all transitions is crude, and those within an ion's own shell, which colour many such crystals, are missing. With Pb and Pu, spin–orbit coupling could lower the edge by anything from almost nothing to about 1.2 eV, and no value from this spectrum is corrected for that. If p, d or f levels of Pb and Pu form a band edge, spin–orbit coupling mixes them, which can brighten a weak or forbidden transition, though not one that parity forbids, and can shrink the spread between polarisations. r²SCAN+rVV10 misplaces the f levels of Pu, so the transitions from or to them are unreliable.", "The remaining notes are on the crystal's structure and ground state.", "The ground state's moments on plutonium are the spins alone, without the orbital moments that spin–orbit coupling brings. The real moments on plutonium, and their order, may be quite different, or they may vanish.", "The magnetic order is undecided, since the lowest states are too close to rank with confidence.", "The gap depends on the order: in r²SCAN+rVV10 and on the same k-points, another state, with opposed spins and no net moment, has a gap that is 0.12 eV wider."]}, "run_times": {"this_property": ["HSE06 single point with band energies, 2 runs (8 atoms, 50 k-points, bands at 2 k-points, spin-polarised): 2.5 to 3.0 min each on 16 vCPUs (Intel Xeon).", "PBEsol+U single point, 2 runs (8 atoms, 16 k-points, spin-polarised): 4 to 11 s each on 4 vCPUs.", "PBEsol+U search for the lowest filling of the orbitals (8 atoms, 16 k-points, spin-polarised, light settings): 2.2 min on 4 vCPUs (Intel Xeon).", "r²SCAN+rVV10 single point with independent-particle optics, 2 runs (8 atoms, 200 k-points, spin-polarised): 32 s (1 k-point for the optics, 26 empty bands) and 2.0 min (54 empty bands, k·p interpolation between the k-points) on 16 vCPUs.", "Together these used 2.3 vCPU-hours."]}}